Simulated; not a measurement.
{"material": "amorphous B₃₇Si₃₅Al₂₈ oxide", "family": "silicate glasses and oxynitrides", "design": {"base": "Al", "second": "B", "second_percent": 37, "third": "Si", "third_percent": 35, "fourth": null, "fourth_percent": 0, "nitrogen": 0}, "nominal_atomic_percent": {"Al": 10.47, "B": 13.83, "O": 62.62, "Si": 13.08}, "method": "One cell of this glass, which learned potentials quenched from the melt and DFT then relaxed. One cell's values scatter about the glass's. Springs kept the hot anions from pairing. So fast a quench leaves more disorder than a real glass has, and the composition may really crystallise or unmix. VASP then calculated the cells in r²SCAN+rVV10 at one k-point, without spin. A cell counts as relaxed if no force is over 0.15 eV/Å. A learned potential proposes how the ions follow a strain or a field, and directions in which it slides are pinned. That can leave one cell's modulus a fifth too high. The moduli are Voigt's averages, an upper bound. Neighbours are counted within 1.32 times the cation's usual distance to its three nearest anions, and their means are over the cations. The mean bond length averages each kind of bond's median. The formation energy is from the elements' crystals and molecules, whose runs had their own cutoff and k-meshes, with no correction. The electrons' responses are plain r²SCAN's. The spectrum is of independent electrons on a finer mesh, with the empty bands raised by HSE06's shift. Tauc's line is fitted where α is 30,000 to 200,000 per cm, and no gap is given where it ends well below the cells' lowest transitions. The index is at 633 nm, from ε∞ in a finite field, with that spectrum's dispersion.", "check_against_measurements": {"summary": "Against measurements on dense films and bulk glasses of oxides and oxynitrides, this method's mean error, and its root-mean-square error in a change, were: density 1% low and 5% (45 cases); Young's modulus 18% low and 21% (29 cases); index 1% high and 3% (34 cases); dielectric constant κ 3% low and 37% (76 cases); Tauc gap 13% low and 23% (31 cases, and 1 with no value). Over amorphous materials of all sorts, they were 1% high and 2% for 50 bond lengths, and 1% high and 13% for 53 coordination numbers. No formation energy or thermal conductivity was compared.", "properties": {"density": {"bar": "met", "least_change_taken_as_resolved": "12%"}, "Young's modulus": {"bar": "missed, with an error in a change of 21% (23% among films), against a bar of 11% and 64% for predicting no change", "least_change_taken_as_resolved": "26%"}, "refractive index": {"bar": "missed, with an error in a change of 4.1% among films, against a bar of 3.5% and 19% for predicting no change", "least_change_taken_as_resolved": "7%"}, "dielectric constant κ": {"bar": "missed, with an error in a change of 37% (45% among films), against a bar of 15% and 90% for predicting no change", "least_change_taken_as_resolved": "57%"}, "Tauc gap": {"bar": "missed, with an error in a change of 23%, against a bar of 9% and 39% for predicting no change", "least_change_taken_as_resolved": "26%"}, "mean bond length": {"bar": "missed, with an error in a change of 2.7% among films, against a bar of 2% and 22% for predicting no change", "least_change_taken_as_resolved": "4%"}, "mean coordination number": {"bar": "missed, with an error in a change of 13% (15% among films), against a bar of 10% and 69% for predicting no change", "least_change_taken_as_resolved": "17%"}}}, "atoms_in_the_cell": {"Al": 10, "B": 14, "O": 62, "Si": 13}, "density_g_per_cm3": 2.122, "youngs_modulus_gpa": 59.751, "mean_coordination": 3.676, "mean_bond_length_angstrom": 1.584, "formation_energy_ev_per_atom": -2.816, "static_dielectric_constant": 4.014, "refractive_index": 1.478, "tauc_gap_ev": 7.097, "bulk_modulus_gpa": 41.446, "shear_modulus_gpa": 23.716, "electronic_dielectric_constant": 2.159, "hse06_gap_between_levels_at_gamma_ev": 5.899, "failures": [], "structure_from_the_learned_potential": {"cubic_cell_side_angstrom": 11.188, "positions_angstrom": {"Al": [[4.917, 10.325, 5.289], [6.765, 7.102, 1.572], [9.458, 9.487, 8.938], [5.27, 9.756, 9.144], [0.371, 9.339, 3.698], [9.425, 1.15, 7.098], [0.012, 0.244, 10.927], [10.04, 3.344, 4.434], [5.547, 10.01, 0.911], [7.641, 4.735, 0.106]], "B": [[2.753, 8.976, 1.643], [0.726, 3.086, 2.215], [3.603, 4.908, 6.401], [7.319, 8.87, 4.205], [2.869, 1.814, 2.404], [3.537, 8.67, 7.102], [4.676, 4.624, 4.315], [8.459, 5.125, 3.029], [7.931, 1.481, 5.193], [7.081, 2.291, 9.68], [8.753, 0.395, 9.746], [1.814, 0.504, 9.657], [2.804, 10.69, 3.208], [2.78, 10.695, 8.008]], "O": [[1.55, 10.706, 10.533], [0.513, 9.11, 5.39], [8.006, 1.357, 10.264], [10.902, 10.898, 3.389], [2.861, 0.617, 8.815], [5.572, 3.71, 3.828], [8.828, 3.88, 3.32], [2.066, 2.904, 2.182], [10.838, 9.194, 7.985], [6.521, 10.959, 1.999], [6.405, 10.452, 8.055], [7.63, 5.463, 1.954], [0.408, 6.18, 0.09], [3.69, 9.664, 8.21], [6.73, 2.388, 1.858], [11.023, 4.232, 5.523], [5.005, 4.274, 1.304], [8.491, 8.624, 4.921], [7.65, 1.06, 6.497], [9.867, 2.419, 8.231], [9.333, 4.773, 11.137], [6.969, 3.484, 10.277], [5.098, 0.585, 6.322], [6.705, 8.617, 0.533], [2.4, 6.695, 9.722], [2.045, 8.146, 0.827], [8.842, 11.146, 8.442], [3.584, 5.386, 7.688], [6.38, 1.915, 8.54], [10.458, 8.147, 3.051], [6.302, 9.609, 4.491], [2.597, 7.74, 7.32], [2.849, 5.705, 0.977], [3.976, 9.466, 1.546], [7.042, 6.374, 10.95], [7.148, 1.2, 4.162], [0.67, 1.369, 9.581], [7.576, 8.083, 2.955], [4.211, 1.949, 2.394], [5.104, 6.843, 1.905], [2.458, 4.421, 5.811], [8.394, 8.324, 9.592], [2.035, 9.468, 2.83], [1.107, 3.112, 7.598], [8.908, 1.012, 2.314], [3.788, 5.227, 3.454], [4.285, 8.876, 6.062], [11.105, 2.412, 3.244], [5.736, 8.087, 9.301], [9.662, 10.73, 10.468], [3.692, 10.732, 4.148], [0.115, 4.018, 1.488], [2.295, 0.595, 2.553], [11.16, 1.18, 1.123], [0.268, 3.848, 9.999], [8.978, 6.109, 3.855], [1.816, 10.508, 7.116], [9.186, 2.053, 5.29], [10.636, 0.136, 6.455], [4.731, 4.913, 5.649], [5.196, 10.662, 10.57], [0.98, 5.711, 7.559]], "Si": [[4.166, 5.564, 1.89], [6.994, 7.86, 10.242], [9.092, 7.697, 3.695], [5.368, 3.081, 2.333], [0.124, 2.776, 8.814], [6.262, 0.709, 7.423], [7.318, 1.022, 2.522], [1.941, 6.704, 0.09], [2.36, 6.374, 8.141], [10.485, 0.959, 2.555], [1.026, 4.389, 6.579], [10.893, 4.718, 0.067], [0.295, 9.986, 6.708]]}}, "structure_relaxed_by_dft": {"cubic_cell_side_angstrom": 11.164, "positions_angstrom": {"Al": [[4.885, 10.31, 5.265], [6.738, 7.104, 1.574], [9.42, 9.454, 8.912], [5.245, 9.737, 9.115], [0.393, 9.32, 3.689], [9.389, 1.138, 7.072], [0.007, 0.21, 10.911], [10.019, 3.339, 4.433], [5.534, 10.015, 0.888], [7.597, 4.727, 0.135]], "B": [[2.766, 8.963, 1.632], [0.737, 3.105, 2.222], [3.613, 4.861, 6.409], [7.309, 8.892, 4.193], [2.889, 1.821, 2.349], [3.529, 8.652, 7.079], [4.695, 4.583, 4.319], [8.449, 5.131, 3.024], [7.897, 1.487, 5.178], [7.062, 2.27, 9.686], [8.726, 0.372, 9.736], [1.797, 0.497, 9.633], [2.809, 10.679, 3.166], [2.765, 10.683, 7.979]], "O": [[1.547, 10.659, 10.5], [0.509, 9.051, 5.376], [7.989, 1.334, 10.273], [10.939, 10.897, 3.418], [2.836, 0.635, 8.785], [5.601, 3.691, 3.804], [8.81, 3.886, 3.323], [2.073, 2.91, 2.17], [10.805, 9.15, 7.968], [6.528, 10.943, 1.968], [6.396, 10.402, 8.026], [7.596, 5.468, 1.962], [0.405, 6.177, 0.102], [3.685, 9.659, 8.176], [6.761, 2.398, 1.823], [10.998, 4.222, 5.523], [5.031, 4.301, 1.293], [8.501, 8.655, 4.889], [7.616, 1.047, 6.481], [9.811, 2.402, 8.22], [9.289, 4.799, 11.145], [6.95, 3.462, 10.285], [5.063, 0.578, 6.321], [6.673, 8.609, 0.521], [2.418, 6.646, 9.719], [2.077, 8.133, 0.802], [8.816, 11.118, 8.425], [3.601, 5.366, 7.688], [6.363, 1.881, 8.544], [10.435, 8.183, 2.985], [6.288, 9.623, 4.481], [2.597, 7.719, 7.327], [2.833, 5.682, 1.01], [3.983, 9.477, 1.549], [6.995, 6.36, 10.94], [7.112, 1.219, 4.143], [0.634, 1.35, 9.571], [7.559, 8.087, 2.936], [4.234, 1.963, 2.333], [5.077, 6.86, 1.924], [2.464, 4.375, 5.821], [8.337, 8.3, 9.547], [2.036, 9.448, 2.812], [1.088, 3.08, 7.6], [8.911, 0.986, 2.344], [3.802, 5.196, 3.466], [4.26, 8.856, 6.024], [11.094, 2.418, 3.247], [5.666, 8.059, 9.295], [9.636, 10.664, 10.45], [3.66, 10.744, 4.14], [0.104, 4.023, 1.499], [2.329, 0.589, 2.458], [11.137, 1.167, 1.118], [0.234, 3.834, 9.995], [8.992, 6.128, 3.824], [1.789, 10.475, 7.106], [9.156, 2.051, 5.283], [10.588, 0.111, 6.427], [4.747, 4.838, 5.66], [5.175, 10.664, 10.525], [0.99, 5.68, 7.564]], "Si": [[4.161, 5.565, 1.908], [6.945, 7.833, 10.211], [9.083, 7.716, 3.658], [5.395, 3.086, 2.301], [0.09, 2.759, 8.811], [6.24, 0.694, 7.409], [7.318, 1.027, 2.511], [1.945, 6.678, 0.101], [2.371, 6.348, 8.137], [10.491, 0.961, 2.566], [1.025, 4.36, 6.58], [10.851, 4.72, 0.081], [0.282, 9.942, 6.687]]}}, "run_times": ["melt and quench on the learned potential PET-MAD-S 1.6 (with VASP's single points, to correct its pressure), 5 runs (99 atoms): 6,099 to 6,509 s each on 4 vCPUs (AMD EPYC).", "r²SCAN+rVV10 relaxation in VASP, 6 runs (99 atoms): 337 to 682 s each on 16 vCPUs (AMD EPYC).", "r²SCAN response to a field in VASP, 4 runs (99 atoms): 739 to 1,536 s each on 16 vCPUs (AMD EPYC, Intel Xeon).", "r²SCAN response to a field in VASP (again, by damped steps, as the Born charges had missed their sum rule), 2 runs (99 atoms): 1,937 to 1,941 s each on 16 vCPUs (AMD EPYC).", "r²SCAN+rVV10 force constants in VASP, 4 runs (99 atoms): 357 to 694 s each on 16 vCPUs (AMD EPYC).", "r²SCAN+rVV10 elastic constants in VASP, 6 runs (99 atoms): 830 to 1,402 s each on 16 vCPUs (AMD EPYC).", "HSE06 levels in VASP, 4 runs (99 atoms): 103 to 206 s each on 16 vCPUs (AMD EPYC).", "r²SCAN optical spectrum in VASP, 4 runs (99 atoms): 322 to 597 s each on 16 vCPUs (AMD EPYC, Intel Xeon).", "melt and quench on the learned potential PET-MAD-S 1.6 (99 atoms): 7,493 s on 4 vCPUs (AMD EPYC)."]}